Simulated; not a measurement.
{"formula": "Zr2Br3Cl3", "space_group": "Pm", "property": "band gap", "method": {"name": "HSE06, without phonons or spin–orbit coupling, but for the values that name the coupling", "program": "dft", "known_error": "In our tests on 27 semiconductors to which it gave under 1 eV, HSE06 missed the measured gap by 0.2 eV on average."}, "notes": ["Coordinates of k are in the reciprocal axes of the conventional cell."], "structure": {"cell": {"a": 6.455, "b": 6.149, "c": 6.59, "beta": 118.59}, "sites": [["Zr", "2c", 0, 0.2614, 0], ["Br", "1a", 0.0131, 0, 0.6757], ["Br", "1a", 0.3319, 0, 0.3251], ["Br", "1b", 0.6597, 0.5, 0.6693], ["Cl", "1a", 0.6944, 0, 0.0087], ["Cl", "1b", 0.3202, 0.5, 0.0026], ["Cl", "1b", 0.9904, 0.5, 0.3094]], "relaxed_in": "r²SCAN+rVV10", "starting_structure": "a calculated one from the Open Quantum Materials Database"}, "values": {"band_gap_eV": 0.94, "gap_type": "indirect", "valence_top_at": "zone-boundary point k = (0, 0.5, 0.5)", "conduction_bottom_at": "zone-boundary point k = (0, 0, 0.5)", "least_direct_gap_eV": 1.08, "least_direct_gap_at": "zone-boundary point k = (0, 0.5, 0)", "band_gap_with_spin_orbit_eV": 0.93}, "ground_state": {"method": "r²SCAN+rVV10", "program": "dft", "energy_above_hull_meV_per_atom": 9, "band_gap_eV": 0.33, "magnetic_order": "none"}, "notes_on_the_results": {"notes": ["The gap with spin–orbit coupling is HSE06's, less the 0.01 eV that the coupling takes from the gap in r²SCAN on this structure."]}, "run_times": {"this_property": ["HSE06 single point with band energies (8 atoms, 72 k-points, bands at 5 k-points): 44 s on 16 vCPUs (Intel Xeon).", "r²SCAN single point, 2 runs (8 atoms): 9 s (48 k-points) and 25 s (180 k-points) on 4 vCPUs (Intel Xeon).", "r²SCAN single point with band energies (8 atoms, 5×5×5 k-mesh, bands at 174 k-points): 8 s on 16 vCPUs (AMD EPYC).", "r²SCAN single point with band energies, 2 runs (8 atoms, 5×5×5 k-mesh): 10 s (bands at 8 k-points) and 19 s (bands at 18 k-points) on 4 vCPUs (Intel Xeon).", "r²SCAN+SOC single point with band energies (8 atoms, 72 k-points, with a search for the band edges over many further k-points): 18 s on 16 vCPUs (AMD EPYC).", "Together these used 23 vCPU-minutes.", "Of these, the runs added for a study of the band edges with spin–orbit coupling (methods run: r²SCAN, r²SCAN+SOC) used 11 vCPU-minutes.", "A calculation may also rest on runs that weren't added for it."]}}